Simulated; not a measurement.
{"formula": "MgRu2O6", "space_group": "P4_2/mnm", "property": "altermagnetism and spin splitting", "method": {"name": "r²SCAN", "program": "dft", "known_error": "Its classing of a given order agreed with a second analysis for all 137 antiferromagnets in our tests, so it is as sure as the calculated order and structure."}, "notes": ["The remaining notes are on the crystal's structure and ground state.", "r²SCAN can choose the wrong magnetic order, or give one to a crystal that really has none."], "caution": "The crystal's structure or ground state is in some doubt; see the notes after the results.", "values": {"is_altermagnet": false, "largest_spin_moment_within_a_sphere_μB": 1.26, "best_other_order_less_best_altermagnet_meV_per_magnetic_atom": -92}, "structure": {"cell": {"a": 4.603, "c": 9.025}, "sites": [["Mg", "2a", 0, 0, 0], ["Ru", "4e", 0, 0, 0.3291], ["O", "4f", 0.3176, 0.3176, 0], ["O", "8j", 0.2986, 0.2986, 0.3253]], "relaxed_in": "r²SCAN", "starting_structure": "a calculated one from the Open Quantum Materials Database"}, "ground_state": {"method": "r²SCAN", "program": "dft", "energy_above_hull_meV_per_atom": 0, "magnetic_order": "antiferromagnetic"}, "notes_on_the_results": {"notes": ["In the calculated order, spins are opposed in all of the Ru–Ru pairs at 3.08 Å and in all at 3.55 Å. The real crystal's pattern can be another.", "It isn't an altermagnet, since an inversion takes one spin's atoms to the other's, which makes the two spins' bands the same at every k-point. Of the orders that were searched, the best altermagnet lies 92 meV per Ru higher. That compares the best order of each sort on the structure and k-points of the search's rougher runs, and so leaves out what each gains by relaxing.", "The remaining notes are on the crystal's structure and ground state.", "Without a U, the gap in r²SCAN of a compound with moments on an open d shell can be several times too narrow.", "The ground state leaves out spin–orbit coupling, which is strong on Ru, and can change or remove the moments, and with them the order and any gap."]}}